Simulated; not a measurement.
{"step": "SiH2Cl* → SiHCl* + H*", "face": "PtSi(011)", "about": "Part of a network of reactions for the thermal atomic layer deposition of PtSi on itself. The slab was cut from the crystal at rev-vdW-DF2's lattice (a = 5.657, b = 3.626, c = 5.967 Å), and is 8.2 Å thick, with its lowest 50% of atoms held and Si outermost. In rev-vdW-DF2 it had the lowest surface energy of 37 endings of 9 low-index faces that aren't polar, each in its smallest cell, at chemical potentials midway between those of the film's equilibria with its two neighbouring solids. In rev-vdW-DF2's tests of this slab with Cl, CO and an adatom, a finer k-mesh than the energies' moved an energy of adsorption by up to 0.02 eV (1.4%), and more held layers by 0.11 eV (9.7%), where the percentages are of those energies' mean size.", "method": "Plane-wave PAW DFT in our DFT code. rev-vdW-DF2 made the structures and vibrations, from starts that learned potentials proposed, and r²SCAN+rVV10, optB88-vdW and RPBE are single points on those structures. optB88-vdW is close kin to rev-vdW-DF2, so their agreement shows little, and RPBE has no dispersion, so it binds large fragments too weakly. A star marks what is adsorbed. Each fragment is alone in its cell on a clean face, where a film that grows is crowded and rough. Energies are electronic, with no zero-point energy unless they say so. The slab is Pt48Si48, with its lowest 48 atoms held, in a cell of 1.58 nm² by 25 Å, with a dipole correction. Its k-mesh is 2×2 shifted for structures and 2×2 shifted for energies, which are extrapolated from a Gaussian smearing of 0.2 eV. Each energy had a search for lower electronic states. rev-vdW-DF2's also tested for a magnet, and the other methods have spin only where it found one. Wavenumbers are with the slab held still, so by the reduced mass the stretch of a bond to one of its atoms is too low, by up to about half where that atom is much the lighter. Reactants and products are each at their lowest found, and apart, from runs that aren't among those timed here. Atoms count as bonded within 1.22 times the sum of their covalent radii plus 0.1 Å, and hollows of different stacking aren't told apart.", "search": "The learned potential PET-MAD began 18 scans and 40 guesses with the bonds half made, and refined the lowest, which it also tried at 24 other places. Another learned potential climbed from 32 copies of the lowest tops. DFT tried 4 of the lowest paths, and a lower one may exist. Moves between sites and conformers are taken to be faster than the step. One calculator jumped between all these structures, which is the likely cause of any warning on its trajectory's energy.", "known_errors": ["Against 15 barriers of small molecules on Ru, Rh, Ir and NiAl, derived from measurements (three are those of functionals that match molecular beams, one of them RPBE), the mean absolute error was 0.41 eV (46% of the mean size) in rev-vdW-DF2, 0.50 (55%) in r²SCAN+rVV10, 0.35 (39%) in optB88-vdW and 0.16 (18%) in RPBE. On average rev-vdW-DF2 put the 7 from the gas 0.56 eV (77%) too low, the 5 splittings on the surface 0.29 eV (31%) too low and the 3 recombinations 0.28 eV (22%) too high. In rev-vdW-DF2, 29 differences between them of over 0.2 eV (0.87 on average) were 58% off, and 86% had the right sign. So rev-vdW-DF2 missed our pass mark (0.2 eV and 25%, with differences under 50% off and 85% right in sign). RPBE met it. Trends between faces are barely tested. No measured case had a halogen, a precursor or a large ligand, or was on Mo or a silicide.", "A random 162 steps were searched again on PET-MAD alone, about three times as hard and from another seed. In rev-vdW-DF2 its top was over 0.1 eV lower (about 14% of a typical barrier) in 24, and that much higher in 11. Only 10 of the lower ones were converged saddles that lead to the products, and those were at most 0.5 eV lower.", "As a test of the program alone, VASP made r²SCAN+rVV10 single points on the same structures for 1099 steps of smaller fragments without spin. Its barriers differed from our DFT code's by a mean 0.004 eV (0.6% of their mean size), and by at most 0.03."], "outcome": "The top is a saddle that was converged on DFT's forces, with a negative curvature along its mode. DFT relaxations from its two sides gave the structures before and after it. Those could stop at 0.05 eV/Å, so either may be a shelf and no true minimum.", "top_above_the_reactants_eV": {"rev-vdW-DF2": 0.5, "r²SCAN+rVV10": 0.54, "optB88-vdW": 0.58, "RPBE": 0.69, "range": "0.19 eV, 33% of their mean size (0.08 eV without RPBE)"}, "reaction_energy_eV": {"rev-vdW-DF2": -0.33, "r²SCAN+rVV10": -0.35, "optB88-vdW": -0.27, "RPBE": -0.17, "range": "0.18 eV, 64% of their mean size (0.08 eV without RPBE)", "signs": "agree"}, "rates": {"about": "By transition-state theory, at kT/h over the highest in free energy of the top and the two sides, with no tunnelling, diffusion or count of equivalent paths. Where two fragments meet, a constant is per site, and is to be multiplied by both coverages. The adsorbate's atoms vibrate harmonically on a rigid slab, with imaginary modes and those under 50 cm⁻¹ raised to that, which understates the entropy of what is loosely bound.", "°C": [200, 300, 400], "forward": {"rev-vdW-DF2_zero_point_change_to_the_top_eV": -0.05, "rev-vdW-DF2_prefactor_over_the_top_at_300_°C_per_s": "9.5e+11", "log10_rate_constant_per_s": {"rev-vdW-DF2": [7.1, 8.0, 8.6], "r²SCAN+rVV10": [6.7, 7.6, 8.3], "optB88-vdW": [6.3, 7.3, 8.0], "RPBE": [5.1, 6.3, 7.2], "range": [2.0, 1.7, 1.4], "range_without_RPBE": [0.8, 0.7, 0.6]}}, "backward": {"rev-vdW-DF2_zero_point_change_to_the_top_eV": -0.03, "rev-vdW-DF2_prefactor_over_the_top_at_300_°C_per_s": "3.8e+12", "log10_rate_constant_per_s": {"rev-vdW-DF2": [4.1, 5.6, 6.6], "r²SCAN+rVV10": [3.5, 5.1, 6.2], "optB88-vdW": [3.8, 5.4, 6.5], "RPBE": [3.7, 5.3, 6.4], "range": [0.6, 0.5, 0.4], "range_without_RPBE": [0.6, 0.5, 0.4]}}}, "in_rev-vdW-DF2": {"apart": {"SiH2Cl*": "Si to 1 Si", "H*": "H to 1 Si", "SiHCl*": "Si to 2 Pt and 1 Si"}, "along_the_path": {"before": {"eV_against_the_top_on_the_structures_mesh": 0.0, "parting_Si1–H3_Å": 1.87, "bonded": "Si to 1 Pt and 1 Si; H to 1 Si"}, "top": {"eV_against_the_top_on_the_structures_mesh": 0.0, "parting_Si1–H3_Å": 2.02, "bonded": "Si to 1 Pt and 1 Si; H to 1 Si"}, "after": {"eV_against_the_top_on_the_structures_mesh": -0.83, "parting_Si1–H3_Å": 3.72, "bonded": "Si to 2 Pt and 1 Si; H to 1 Si"}}, "at_the_top": {"bonds_to_the_slab_Å": {"Si1–Pt(s)": [2.33], "Si1–Si(s)": [2.77], "H3–Si(s)": [1.57]}, "own_bonds_Å": {"Si1–H2": 1.49, "Si1–Cl4": 2.07}, "bader_charge_e": -0.1, "bader_charges_e": {"Si1": 1.86, "H2": -0.61, "H3": -0.63, "Cl4": -0.72}, "work_function_eV": {"clean": 5.07, "with_it": 4.97}, "d_band_centre_of_the_bonded_atoms_when_clean_eV": -3.52, "largest_move_of_a_slab_atom_Å": 0.16, "wavenumbers_cm-1": "29i 51 106 126 288 386 527 626 658 751 1712 2128", "structure_Å": "Si1 0.00 0.00 1.38; H2 -0.34 1.37 1.88; H3 1.92 0.64 1.46; Cl4 0.06 -1.18 3.08; Pt(s) 0.28 -0.76 -0.81; Si(s) 2.32 0.47 -0.04"}}, "run_times": ["a search for a fragment's poses with the learned potential PET-MAD (100 atoms): 149 s on 16 vCPUs (AMD EPYC).", "a search for a step's saddles with the learned potential PET-MAD (100 atoms): 1,229 s on 16 vCPUs (Intel Xeon).", "rev-vdW-DF2 search for a saddle and its ends in our DFT code, with the learned potential PET-MAD choosing the steps, 2 runs (100 atoms): 911 to 1,034 s each on 16 vCPUs (AMD EPYC, Intel Xeon).", "rev-vdW-DF2 relaxation of a slab in our DFT code (96 atoms): 43 s on 16 vCPUs (AMD EPYC).", "rev-vdW-DF2 single point on a slab in our DFT code, with a search for lower electronic states, 3 runs (96 to 100 atoms): 25 to 322 s each on 16 vCPUs (AMD EPYC).", "r²SCAN+rVV10 single point on a slab in our DFT code, with a search for lower electronic states, 2 runs (96 to 100 atoms): 137 to 167 s each on 16 vCPUs (AMD EPYC).", "optB88-vdW single point on a slab in our DFT code, with a search for lower electronic states, 2 runs (96 to 100 atoms): 42 to 70 s each on 16 vCPUs (AMD EPYC, Intel Xeon).", "RPBE single point on a slab in our DFT code, with a search for lower electronic states, 2 runs (96 to 100 atoms): 25 to 47 s each on 16 vCPUs (AMD EPYC).", "searches for saddles and their ends with a learned potential, and not DFT (100 atoms): 16 s on one shared H100.", "rev-vdW-DF2 force constants of an adsorbate by finite differences in our DFT code (100 atoms): 1,066 s on 16 vCPUs (Intel Xeon)."]}